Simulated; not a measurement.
{"series": "insertion in a surface bond, as the reaction changes (crystal: Ge; face: (110); cover of the other sites: Cl; at a surface Ge atom)", "what_changes": "the reaction", "about": "These values are gathered from the members' own records, and the series may have further members that aren't given here. A pair of members is compared in the methods that have both. The methods disagree on it if two put it in opposite orders, each by more than any stated margin, and it's otherwise too close to tell if one is within that margin. Signs are counted likewise. A percentage is null where the mean size is within the margin. Agreement between methods doesn't show that they're right.", "quantities": [{"quantity": "the barrier from the lowest earlier minimum on the surface to the saddle, in eV", "methods_and_checks": [{"for": ["GeCl₂(g) + Cl* → GeCl₃*", "SiCl₂(g) + Cl* → SiCl₃*"], "about": "Plane-wave PAW DFT on slabs in the DFT code, with no zero-point terms. A learned potential proposed the structures, r²SCAN+rVV10 converged them, and any other method is a single point on those. This sort of step hasn't been checked against measurements. Where 17 of our saddles' energies from the gas were set against experiments, mostly for small molecules on silicon and metals, r²SCAN+rVV10 was off by 0.38 eV on average (70% of their mean size), and too low in 16. On the same structures the error was 0.30 eV (55%) in rev-vdW-DF2, 0.28 eV (51%) in RPBE. RPBE has no dispersion term, so can put a state that dispersion binds, as it does a large adsorbed molecule, far too high. The methods' agreement is therefore also counted without it. A value “on a cluster” is a hybrid's on the slab, corrected to the named method on a cluster that is cut from it, and so isn't independent of that hybrid's."}, {"for": ["GeH₂(g) + Cl* → GeH₂Cl*", "SiH₂(g) + Cl* → SiH₂Cl*"], "about": "Plane-wave PAW DFT on slabs in the DFT code, with no zero-point terms. A learned potential proposed the structures, r²SCAN+rVV10 converged them, and any other method is a single point on those. This sort of step hasn't been checked against measurements. Where 17 of our saddles' energies from the gas were set against experiments, mostly for small molecules on silicon and metals, r²SCAN+rVV10 was off by 0.38 eV on average (70% of their mean size), and too low in 16. On the same structures the error was 0.30 eV (55%) in rev-vdW-DF2, 0.28 eV (51%) in RPBE. RPBE has no dispersion term, so can put a state that dispersion binds, as it does a large adsorbed molecule, far too high. The methods' agreement is therefore also counted without it."}], "members": [{"member": "GeCl₂(g) + Cl* → GeCl₃*", "r²SCAN+rVV10": 1.09, "CCSD(T) on a cluster": 1.29, "HSE06-D3(BJ)": 1.16, "rev-vdW-DF2": 1.11, "RPBE": 1.7, "ωB97M-V": 1.34}, {"member": "GeH₂(g) + Cl* → GeH₂Cl*", "note": "No saddle was found, and the barrier is unknown."}, {"member": "SiCl₂(g) + Cl* → SiCl₃*", "r²SCAN+rVV10": 0.47, "CCSD(T) on a cluster": 0.73, "HSE06-D3(BJ)": 0.5, "rev-vdW-DF2": 0.45, "RPBE": 0.88, "ωB97M-V": 0.72}, {"member": "SiH₂(g) + Cl* → SiH₂Cl*", "note": "No path was found."}], "agreement": {"margin": 0.03, "all methods but CCSD(T) on a cluster and RPBE": {"on_each_member's_sign": {"agree": 2, "disagree": 0}, "on_each_pair's_order": {"agree": 1, "disagree": 0}}, "all methods": {"on_each_member's_sign": {"agree": 2, "disagree": 0}, "on_each_pair's_order": {"agree": 1, "disagree": 0}}, "HSE06-D3(BJ) against r²SCAN+rVV10": {"on_each_member's_sign": {"agree": 2, "disagree": 0}, "on_each_pair's_order": {"agree": 1, "disagree": 0}, "mean_difference": 0.05, "mean_absolute_difference_as_percent_of_the_mean_size": 6.4, "mean_absolute_difference_in_changes_between_members_as_percent_of_their_mean_size": 6.5}, "rev-vdW-DF2 against r²SCAN+rVV10": {"on_each_member's_sign": {"agree": 2, "disagree": 0}, "on_each_pair's_order": {"agree": 1, "disagree": 0}, "mean_difference": 0.0, "mean_absolute_difference_as_percent_of_the_mean_size": 2.6, "mean_absolute_difference_in_changes_between_members_as_percent_of_their_mean_size": 6.5}, "ωB97M-V against r²SCAN+rVV10": {"on_each_member's_sign": {"agree": 2, "disagree": 0}, "on_each_pair's_order": {"agree": 1, "disagree": 0}, "mean_difference": 0.25, "mean_absolute_difference_as_percent_of_the_mean_size": 32.1, "mean_absolute_difference_in_changes_between_members_as_percent_of_their_mean_size": 0.0}, "CCSD(T) on a cluster against r²SCAN+rVV10": {"on_each_member's_sign": {"agree": 2, "disagree": 0}, "on_each_pair's_order": {"agree": 1, "disagree": 0}, "mean_difference": 0.23, "mean_absolute_difference_as_percent_of_the_mean_size": 29.5, "mean_absolute_difference_in_changes_between_members_as_percent_of_their_mean_size": 9.7}, "RPBE against r²SCAN+rVV10": {"on_each_member's_sign": {"agree": 2, "disagree": 0}, "on_each_pair's_order": {"agree": 1, "disagree": 0}, "mean_difference": 0.51, "mean_absolute_difference_as_percent_of_the_mean_size": 65.4, "mean_absolute_difference_in_changes_between_members_as_percent_of_their_mean_size": 32.3}}}, {"quantity": "the largest rise on the whole way from the reactants to the products, any desorption included, in eV", "methods_and_checks": [{"for": ["GeCl₂(g) + Cl* → GeCl₃*", "SiCl₂(g) + Cl* → SiCl₃*"], "about": "Plane-wave PAW DFT on slabs in the DFT code, with no zero-point terms. A learned potential proposed the structures, r²SCAN+rVV10 converged them, and any other method is a single point on those. This sort of step hasn't been checked against measurements. Where 17 of our saddles' energies from the gas were set against experiments, mostly for small molecules on silicon and metals, r²SCAN+rVV10 was off by 0.38 eV on average (70% of their mean size), and too low in 16. On the same structures the error was 0.30 eV (55%) in rev-vdW-DF2, 0.28 eV (51%) in RPBE. RPBE has no dispersion term, so can put a state that dispersion binds, as it does a large adsorbed molecule, far too high. The methods' agreement is therefore also counted without it. A value “on a cluster” is a hybrid's on the slab, corrected to the named method on a cluster that is cut from it, and so isn't independent of that hybrid's."}, {"for": ["GeH₂(g) + Cl* → GeH₂Cl*", "SiH₂(g) + Cl* → SiH₂Cl*"], "about": "Plane-wave PAW DFT on slabs in the DFT code, with no zero-point terms. A learned potential proposed the structures, r²SCAN+rVV10 converged them, and any other method is a single point on those. This sort of step hasn't been checked against measurements. Where 17 of our saddles' energies from the gas were set against experiments, mostly for small molecules on silicon and metals, r²SCAN+rVV10 was off by 0.38 eV on average (70% of their mean size), and too low in 16. On the same structures the error was 0.30 eV (55%) in rev-vdW-DF2, 0.28 eV (51%) in RPBE. RPBE has no dispersion term, so can put a state that dispersion binds, as it does a large adsorbed molecule, far too high. The methods' agreement is therefore also counted without it."}], "members": [{"member": "GeCl₂(g) + Cl* → GeCl₃*", "r²SCAN+rVV10": 1.09, "CCSD(T) on a cluster": 1.29, "HSE06-D3(BJ)": 1.16, "rev-vdW-DF2": 1.15, "RPBE": 1.98, "ωB97M-V": 1.34}, {"member": "GeH₂(g) + Cl* → GeH₂Cl*", "note": "No saddle was found, and the barrier is unknown."}, {"member": "SiCl₂(g) + Cl* → SiCl₃*", "r²SCAN+rVV10": 0.47, "CCSD(T) on a cluster": 0.73, "HSE06-D3(BJ)": 0.5, "rev-vdW-DF2": 0.45, "RPBE": 1.03, "ωB97M-V": 0.72}, {"member": "SiH₂(g) + Cl* → SiH₂Cl*", "note": "No path was found."}], "agreement": {"margin": 0.03, "all methods but CCSD(T) on a cluster and RPBE": {"on_each_member's_sign": {"agree": 2, "disagree": 0}, "on_each_pair's_order": {"agree": 1, "disagree": 0}}, "all methods": {"on_each_member's_sign": {"agree": 2, "disagree": 0}, "on_each_pair's_order": {"agree": 1, "disagree": 0}}, "HSE06-D3(BJ) against r²SCAN+rVV10": {"on_each_member's_sign": {"agree": 2, "disagree": 0}, "on_each_pair's_order": {"agree": 1, "disagree": 0}, "mean_difference": 0.05, "mean_absolute_difference_as_percent_of_the_mean_size": 6.4, "mean_absolute_difference_in_changes_between_members_as_percent_of_their_mean_size": 6.5}, "rev-vdW-DF2 against r²SCAN+rVV10": {"on_each_member's_sign": {"agree": 2, "disagree": 0}, "on_each_pair's_order": {"agree": 1, "disagree": 0}, "mean_difference": 0.02, "mean_absolute_difference_as_percent_of_the_mean_size": 5.1, "mean_absolute_difference_in_changes_between_members_as_percent_of_their_mean_size": 12.9}, "ωB97M-V against r²SCAN+rVV10": {"on_each_member's_sign": {"agree": 2, "disagree": 0}, "on_each_pair's_order": {"agree": 1, "disagree": 0}, "mean_difference": 0.25, "mean_absolute_difference_as_percent_of_the_mean_size": 32.1, "mean_absolute_difference_in_changes_between_members_as_percent_of_their_mean_size": 0.0}, "CCSD(T) on a cluster against r²SCAN+rVV10": {"on_each_member's_sign": {"agree": 2, "disagree": 0}, "on_each_pair's_order": {"agree": 1, "disagree": 0}, "mean_difference": 0.23, "mean_absolute_difference_as_percent_of_the_mean_size": 29.5, "mean_absolute_difference_in_changes_between_members_as_percent_of_their_mean_size": 9.7}, "RPBE against r²SCAN+rVV10": {"on_each_member's_sign": {"agree": 2, "disagree": 0}, "on_each_pair's_order": {"agree": 1, "disagree": 0}, "mean_difference": 0.725, "mean_absolute_difference_as_percent_of_the_mean_size": 92.9, "mean_absolute_difference_in_changes_between_members_as_percent_of_their_mean_size": 53.2}}}, {"quantity": "the saddle's energy from the gas, in eV", "methods_and_checks": [{"for": ["GeCl₂(g) + Cl* → GeCl₃*", "SiCl₂(g) + Cl* → SiCl₃*"], "about": "Plane-wave PAW DFT on slabs in the DFT code, with no zero-point terms. A learned potential proposed the structures, r²SCAN+rVV10 converged them, and any other method is a single point on those. This sort of step hasn't been checked against measurements. Where 17 of our saddles' energies from the gas were set against experiments, mostly for small molecules on silicon and metals, r²SCAN+rVV10 was off by 0.38 eV on average (70% of their mean size), and too low in 16. On the same structures the error was 0.30 eV (55%) in rev-vdW-DF2, 0.28 eV (51%) in RPBE. RPBE has no dispersion term, so can put a state that dispersion binds, as it does a large adsorbed molecule, far too high. The methods' agreement is therefore also counted without it. A value “on a cluster” is a hybrid's on the slab, corrected to the named method on a cluster that is cut from it, and so isn't independent of that hybrid's."}, {"for": ["GeH₂(g) + Cl* → GeH₂Cl*", "SiH₂(g) + Cl* → SiH₂Cl*"], "about": "Plane-wave PAW DFT on slabs in the DFT code, with no zero-point terms. A learned potential proposed the structures, r²SCAN+rVV10 converged them, and any other method is a single point on those. This sort of step hasn't been checked against measurements. Where 17 of our saddles' energies from the gas were set against experiments, mostly for small molecules on silicon and metals, r²SCAN+rVV10 was off by 0.38 eV on average (70% of their mean size), and too low in 16. On the same structures the error was 0.30 eV (55%) in rev-vdW-DF2, 0.28 eV (51%) in RPBE. RPBE has no dispersion term, so can put a state that dispersion binds, as it does a large adsorbed molecule, far too high. The methods' agreement is therefore also counted without it."}], "members": [{"member": "GeCl₂(g) + Cl* → GeCl₃*", "r²SCAN+rVV10": 0.64, "CCSD(T) on a cluster": 0.85, "HSE06-D3(BJ)": 0.67, "rev-vdW-DF2": 0.62, "RPBE": 1.84, "ωB97M-V": 0.88}, {"member": "GeH₂(g) + Cl* → GeH₂Cl*", "note": "No saddle was found, and the barrier is unknown."}, {"member": "SiCl₂(g) + Cl* → SiCl₃*", "r²SCAN+rVV10": 0.07, "CCSD(T) on a cluster": 0.34, "HSE06-D3(BJ)": 0.07, "rev-vdW-DF2": 0.01, "RPBE": 1.03, "ωB97M-V": 0.31}, {"member": "SiH₂(g) + Cl* → SiH₂Cl*", "note": "No path was found."}], "agreement": {"margin": 0.03, "all methods but CCSD(T) on a cluster and RPBE": {"on_each_member's_sign": {"agree": 1, "disagree": 0, "too_close_to_tell": 1}, "on_each_pair's_order": {"agree": 1, "disagree": 0}}, "all methods": {"on_each_member's_sign": {"agree": 1, "disagree": 0, "too_close_to_tell": 1}, "on_each_pair's_order": {"agree": 1, "disagree": 0}}, "HSE06-D3(BJ) against r²SCAN+rVV10": {"on_each_member's_sign": {"agree": 2, "disagree": 0}, "on_each_pair's_order": {"agree": 1, "disagree": 0}, "mean_difference": 0.015, "mean_absolute_difference_as_percent_of_the_mean_size": 4.2, "mean_absolute_difference_in_changes_between_members_as_percent_of_their_mean_size": 5.3}, "rev-vdW-DF2 against r²SCAN+rVV10": {"on_each_member's_sign": {"agree": 1, "disagree": 0, "too_close_to_tell": 1}, "on_each_pair's_order": {"agree": 1, "disagree": 0}, "mean_difference": -0.04, "mean_absolute_difference_as_percent_of_the_mean_size": 11.3, "mean_absolute_difference_in_changes_between_members_as_percent_of_their_mean_size": 7.0}, "ωB97M-V against r²SCAN+rVV10": {"on_each_member's_sign": {"agree": 2, "disagree": 0}, "on_each_pair's_order": {"agree": 1, "disagree": 0}, "mean_difference": 0.24, "mean_absolute_difference_as_percent_of_the_mean_size": 67.6, "mean_absolute_difference_in_changes_between_members_as_percent_of_their_mean_size": 0.0}, "CCSD(T) on a cluster against r²SCAN+rVV10": {"on_each_member's_sign": {"agree": 2, "disagree": 0}, "on_each_pair's_order": {"agree": 1, "disagree": 0}, "mean_difference": 0.24, "mean_absolute_difference_as_percent_of_the_mean_size": 67.6, "mean_absolute_difference_in_changes_between_members_as_percent_of_their_mean_size": 10.5}, "RPBE against r²SCAN+rVV10": {"on_each_member's_sign": {"agree": 2, "disagree": 0}, "on_each_pair's_order": {"agree": 1, "disagree": 0}, "mean_difference": 1.08, "mean_absolute_difference_as_percent_of_the_mean_size": 304.2, "mean_absolute_difference_in_changes_between_members_as_percent_of_their_mean_size": 42.1}}}, {"quantity": "the adsorption energy, in eV", "methods_and_checks": [{"for": ["GeCl₂(g) + Cl* → GeCl₃*", "SiCl₂(g) + Cl* → SiCl₃*"], "about": "Plane-wave PAW DFT on slabs in the DFT code, with no zero-point terms. A learned potential proposed the structures, r²SCAN+rVV10 converged them, and any other method is a single point on those. This sort of step hasn't been checked against measurements. Where 17 of our saddles' energies from the gas were set against experiments, mostly for small molecules on silicon and metals, r²SCAN+rVV10 was off by 0.38 eV on average (70% of their mean size), and too low in 16. On the same structures the error was 0.30 eV (55%) in rev-vdW-DF2, 0.28 eV (51%) in RPBE. RPBE has no dispersion term, so can put a state that dispersion binds, as it does a large adsorbed molecule, far too high. The methods' agreement is therefore also counted without it. A value “on a cluster” is a hybrid's on the slab, corrected to the named method on a cluster that is cut from it, and so isn't independent of that hybrid's."}, {"for": ["SiH₂(g) + Cl* → SiH₂Cl*"], "about": "Plane-wave PAW DFT on slabs in the DFT code, with no zero-point terms. A learned potential proposed the structures, r²SCAN+rVV10 converged them, and any other method is a single point on those. This sort of step hasn't been checked against measurements. Where 17 of our saddles' energies from the gas were set against experiments, mostly for small molecules on silicon and metals, r²SCAN+rVV10 was off by 0.38 eV on average (70% of their mean size), and too low in 16. On the same structures the error was 0.30 eV (55%) in rev-vdW-DF2, 0.28 eV (51%) in RPBE. RPBE has no dispersion term, so can put a state that dispersion binds, as it does a large adsorbed molecule, far too high. The methods' agreement is therefore also counted without it."}], "members": [{"member": "GeCl₂(g) + Cl* → GeCl₃*", "r²SCAN+rVV10": -0.46, "CCSD(T) on a cluster": -0.44, "HSE06-D3(BJ)": -0.49, "rev-vdW-DF2": -0.49, "RPBE": 0.14, "ωB97M-V": -0.46}, {"member": "SiCl₂(g) + Cl* → SiCl₃*", "r²SCAN+rVV10": -0.4, "CCSD(T) on a cluster": -0.39, "HSE06-D3(BJ)": -0.43, "rev-vdW-DF2": -0.45, "RPBE": 0.15, "ωB97M-V": -0.41}, {"member": "SiH₂(g) + Cl* → SiH₂Cl*", "note": "Its own record lists a doubt.", "r²SCAN+rVV10": -0.53, "HSE06-D3(BJ)": -0.51, "rev-vdW-DF2": -0.61, "RPBE": -0.07}], "agreement": {"margin": 0.03, "all methods but CCSD(T) on a cluster and RPBE": {"on_each_member's_sign": {"agree": 3, "disagree": 0}, "on_each_pair's_order": {"agree": 2, "disagree": 0, "too_close_to_tell": 1}}, "all methods": {"on_each_member's_sign": {"agree": 1, "disagree": 2}, "on_each_pair's_order": {"agree": 1, "disagree": 0, "too_close_to_tell": 2}}, "HSE06-D3(BJ) against r²SCAN+rVV10": {"on_each_member's_sign": {"agree": 3, "disagree": 0}, "on_each_pair's_order": {"agree": 2, "disagree": 0, "too_close_to_tell": 1}, "mean_difference": -0.0133, "mean_absolute_difference_as_percent_of_the_mean_size": 5.8, "mean_absolute_difference_in_changes_between_members_as_percent_of_their_mean_size": 38.5}, "rev-vdW-DF2 against r²SCAN+rVV10": {"on_each_member's_sign": {"agree": 3, "disagree": 0}, "on_each_pair's_order": {"agree": 3, "disagree": 0}, "mean_difference": -0.0533, "mean_absolute_difference_as_percent_of_the_mean_size": 11.5, "mean_absolute_difference_in_changes_between_members_as_percent_of_their_mean_size": 38.5}, "ωB97M-V against r²SCAN+rVV10": {"on_each_member's_sign": {"agree": 2, "disagree": 0}, "on_each_pair's_order": {"agree": 1, "disagree": 0}, "mean_difference": -0.005, "mean_absolute_difference_as_percent_of_the_mean_size": 1.2, "mean_absolute_difference_in_changes_between_members_as_percent_of_their_mean_size": 16.7}, "RPBE against r²SCAN+rVV10": {"on_each_member's_sign": {"agree": 1, "disagree": 2}, "on_each_pair's_order": {"agree": 2, "disagree": 0, "too_close_to_tell": 1}, "mean_difference": 0.537, "mean_absolute_difference_as_percent_of_the_mean_size": 115.8, "mean_absolute_difference_in_changes_between_members_as_percent_of_their_mean_size": 107.7}, "CCSD(T) on a cluster against r²SCAN+rVV10": {"on_each_member's_sign": {"agree": 2, "disagree": 0}, "on_each_pair's_order": {"agree": 1, "disagree": 0}, "mean_difference": 0.015, "mean_absolute_difference_as_percent_of_the_mean_size": 3.5, "mean_absolute_difference_in_changes_between_members_as_percent_of_their_mean_size": 16.7}}}, {"quantity": "the reaction energy, in eV", "methods_and_checks": [{"for": ["GeCl₂(g) + Cl* → GeCl₃*", "SiCl₂(g) + Cl* → SiCl₃*"], "about": "Plane-wave PAW DFT on slabs in the DFT code, with no zero-point terms. A learned potential proposed the structures, r²SCAN+rVV10 converged them, and any other method is a single point on those. This sort of step hasn't been checked against measurements. Where 17 of our saddles' energies from the gas were set against experiments, mostly for small molecules on silicon and metals, r²SCAN+rVV10 was off by 0.38 eV on average (70% of their mean size), and too low in 16. On the same structures the error was 0.30 eV (55%) in rev-vdW-DF2, 0.28 eV (51%) in RPBE. RPBE has no dispersion term, so can put a state that dispersion binds, as it does a large adsorbed molecule, far too high. The methods' agreement is therefore also counted without it. A value “on a cluster” is a hybrid's on the slab, corrected to the named method on a cluster that is cut from it, and so isn't independent of that hybrid's."}, {"for": ["SiH₂(g) + Cl* → SiH₂Cl*"], "about": "Plane-wave PAW DFT on slabs in the DFT code, with no zero-point terms. A learned potential proposed the structures, r²SCAN+rVV10 converged them, and any other method is a single point on those. This sort of step hasn't been checked against measurements. Where 17 of our saddles' energies from the gas were set against experiments, mostly for small molecules on silicon and metals, r²SCAN+rVV10 was off by 0.38 eV on average (70% of their mean size), and too low in 16. On the same structures the error was 0.30 eV (55%) in rev-vdW-DF2, 0.28 eV (51%) in RPBE. RPBE has no dispersion term, so can put a state that dispersion binds, as it does a large adsorbed molecule, far too high. The methods' agreement is therefore also counted without it."}], "members": [{"member": "GeCl₂(g) + Cl* → GeCl₃*", "r²SCAN+rVV10": 0.52, "CCSD(T) on a cluster": 0.57, "HSE06-D3(BJ)": 0.5, "rev-vdW-DF2": 0.66, "RPBE": 1.98, "ωB97M-V": 0.65}, {"member": "SiCl₂(g) + Cl* → SiCl₃*", "r²SCAN+rVV10": -1.79, "CCSD(T) on a cluster": -1.67, "HSE06-D3(BJ)": -1.71, "rev-vdW-DF2": -1.65, "RPBE": -0.63, "ωB97M-V": -1.55}, {"member": "SiH₂(g) + Cl* → SiH₂Cl*", "note": "Its own record lists a doubt.", "r²SCAN+rVV10": -3.46, "HSE06-D3(BJ)": -3.39, "rev-vdW-DF2": -3.32, "RPBE": -2.76, "ωB97M-V": -3.22}], "agreement": {"margin": 0.03, "all methods but CCSD(T) on a cluster and RPBE": {"on_each_member's_sign": {"agree": 3, "disagree": 0}, "on_each_pair's_order": {"agree": 3, "disagree": 0}}, "all methods": {"on_each_member's_sign": {"agree": 3, "disagree": 0}, "on_each_pair's_order": {"agree": 3, "disagree": 0}}, "HSE06-D3(BJ) against r²SCAN+rVV10": {"on_each_member's_sign": {"agree": 3, "disagree": 0}, "on_each_pair's_order": {"agree": 3, "disagree": 0}, "mean_difference": 0.0433, "mean_absolute_difference_as_percent_of_the_mean_size": 2.9, "mean_absolute_difference_in_changes_between_members_as_percent_of_their_mean_size": 2.5}, "rev-vdW-DF2 against r²SCAN+rVV10": {"on_each_member's_sign": {"agree": 3, "disagree": 0}, "on_each_pair's_order": {"agree": 3, "disagree": 0}, "mean_difference": 0.14, "mean_absolute_difference_as_percent_of_the_mean_size": 7.3, "mean_absolute_difference_in_changes_between_members_as_percent_of_their_mean_size": 0.0}, "ωB97M-V against r²SCAN+rVV10": {"on_each_member's_sign": {"agree": 3, "disagree": 0}, "on_each_pair's_order": {"agree": 3, "disagree": 0}, "mean_difference": 0.203, "mean_absolute_difference_as_percent_of_the_mean_size": 10.6, "mean_absolute_difference_in_changes_between_members_as_percent_of_their_mean_size": 2.8}, "RPBE against r²SCAN+rVV10": {"on_each_member's_sign": {"agree": 3, "disagree": 0}, "on_each_pair's_order": {"agree": 3, "disagree": 0}, "mean_difference": 1.11, "mean_absolute_difference_as_percent_of_the_mean_size": 57.5, "mean_absolute_difference_in_changes_between_members_as_percent_of_their_mean_size": 19.1}, "CCSD(T) on a cluster against r²SCAN+rVV10": {"on_each_member's_sign": {"agree": 2, "disagree": 0}, "on_each_pair's_order": {"agree": 1, "disagree": 0}, "mean_difference": 0.085, "mean_absolute_difference_as_percent_of_the_mean_size": 7.4, "mean_absolute_difference_in_changes_between_members_as_percent_of_their_mean_size": 3.0}}}]}